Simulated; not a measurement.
{"material": "amorphous C₄₈N₂₂Si₁₆H₁₄ at 2.307 g/cm³", "family": "covalent amorphous films", "design": {"base": "C", "second": "N", "second_percent": 22, "third": "H", "third_percent": 14, "fourth": "Si", "fourth_percent": 16, "packing": 76}, "nominal_atomic_percent": {"C": 48.0, "H": 14.0, "N": 22.0, "Si": 16.0}, "method": "One cell of this glass, which learned potentials quenched from the melt and DFT then relaxed. One cell's values scatter about the glass's. Springs hindered gas molecules from forming while it was hot, and where there is Si they also hinder any O from bonding to C or H. The density is an input. So fast a quench leaves far more dangling bonds than a real film has, and the composition may really crystallise or unmix. VASP then calculated the cells in r²SCAN+rVV10 at one k-point, without spin. A cell counts as relaxed if no force is over 0.15 eV/Å. A learned potential proposes how the ions follow a strain or a field, and directions in which it slides are pinned. That can leave one cell's modulus a fifth too high. The moduli are Voigt's averages, an upper bound. Neighbours are counted within 0.4 Å of the sum of their covalent radii but not across four-membered rings, and their means are over the atoms other than hydrogen. The mean bond length averages each kind of bond's median, and leaves out bonds to hydrogen. The formation energy is from the elements' crystals and molecules, whose runs had their own cutoff and k-meshes, with no correction. The electrons' responses are plain r²SCAN's. The spectrum is of independent electrons on a finer mesh, with the empty bands raised by HSE06's shift. The index is at 633 nm, from ε∞ in a finite field, with that spectrum's dispersion. A defect's absorption can pull a cell's index below √ε∞.", "check_against_measurements": {"summary": "Against measurements on deposited films, at their measured densities, this method's mean error, and its root-mean-square error in a change, were: Young's modulus 15% high and 31% (9 cases, and 4 with no value); index 31% high and 76% (10 cases, and 7 with no value); dielectric constant κ 4% low and 23% (13 cases, and 1 with no value). Over amorphous materials of all sorts, they were 1% high and 2% for 50 bond lengths, and 1% high and 13% for 53 coordination numbers. The index did no better than predicting no change. No formation energy or thermal conductivity was compared.", "properties": {"Young's modulus": {"bar": "missed, with an error in a change of 31%, against a bar of 22% and 143% for predicting no change", "least_change_taken_as_resolved": "37%"}, "dielectric constant κ": {"bar": "missed, with an error in a change of 23%, against a bar of 15% and 40% for predicting no change", "least_change_taken_as_resolved": "27%"}, "mean bond length": {"bar": "missed, with an error in a change of 2.7% among films, against a bar of 2% and 22% for predicting no change", "least_change_taken_as_resolved": "4%"}, "mean coordination number": {"bar": "missed, with an error in a change of 13% (15% among films), against a bar of 10% and 69% for predicting no change", "least_change_taken_as_resolved": "17%"}}, "failed": {"refractive index": "an error in a change of 76%, against a bar of 3.5% and 18% for predicting no change"}}, "atoms_in_the_cell": {"C": 53, "H": 15, "N": 25, "Si": 18}, "density_g_per_cm3": 2.307, "youngs_modulus_gpa": 186.528, "mean_coordination": 3.198, "mean_bond_length_angstrom": 1.6, "formation_energy_ev_per_atom": -0.117, "pressure_gpa": 2.354, "bulk_modulus_gpa": 126.959, "shear_modulus_gpa": 74.306, "failures": [], "structure_from_the_learned_potential": {"cubic_cell_side_angstrom": 10.276, "positions_angstrom": {"C": [[3.606, 3.361, 5.055], [2.949, 3.062, 9.193], [5.38, 7.127, 3.359], [2.629, 0.138, 7.232], [8.072, 6.422, 4.535], [2.29, 10.22, 1.124], [5.428, 8.535, 3.513], [6.318, 4.393, 7.122], [1.939, 5.399, 6.876], [0.781, 1.762, 8.199], [9.457, 6.665, 4.851], [5.343, 9.123, 9.649], [6.296, 2.558, 2.314], [8.073, 2.852, 5.569], [1.865, 3.823, 8.69], [7.189, 7.328, 1.563], [6.46, 9.233, 2.866], [8.251, 4.305, 5.724], [3.464, 5.71, 8.8], [5.93, 9.556, 0.584], [8.321, 10.218, 5.073], [4.849, 2.808, 0.363], [4.395, 6.728, 0.935], [6.99, 8.817, 1.517], [7.408, 0.828, 4.301], [4.855, 1.429, 0.19], [4.374, 9.252, 4.171], [5.688, 3.365, 1.322], [7.622, 5.131, 4.623], [5.011, 5.609, 0.509], [6.923, 4.493, 3.557], [6.255, 1.176, 2.16], [6.872, 3.098, 3.472], [3.789, 9.66, 7.673], [5.723, 8.458, 6.804], [7.469, 2.26, 4.484], [5.679, 0.606, 0.994], [5.796, 4.744, 1.394], [0.628, 3.146, 8.584], [6.473, 5.238, 2.469], [6.404, 6.661, 2.489], [1.531, 0.888, 1.155], [10.071, 0.788, 8.342], [4.013, 3.637, 9.855], [4.169, 5.031, 9.765], [4.069, 0.91, 9.445], [6.737, 0.339, 3.187], [2.136, 1.212, 8.02], [2.361, 5.089, 8.166], [3.64, 8.85, 5.367], [4.357, 9.902, 8.959], [4.438, 8.881, 6.648], [3.049, 1.711, 8.917]], "H": [[10.159, 2.317, 3.692], [2.927, 9.363, 1.085], [7.272, 2.84, 9.785], [6.01, 4.425, 8.169], [6.203, 7.961, 5.966], [8.447, 0.258, 6.108], [6.281, 6.52, 9.541], [4.151, 0.635, 2.955], [2.691, 4.465, 1.387], [5.386, 6.168, 6.814], [7.95, 9.193, 5.072], [7.571, 7.163, 3.948], [6.21, 3.364, 6.78], [8.45, 2.25, 6.386], [3.706, 6.739, 8.566]], "N": [[9.88, 6.141, 2.039], [8.846, 5.29, 9.762], [4.294, 6.246, 3.764], [2.136, 5.016, 2.029], [9.196, 7.221, 7.757], [7.847, 9.638, 8.72], [3.515, 7.415, 1.397], [10.106, 3.373, 1.086], [9.95, 1.451, 3.16], [0.315, 4.03, 3.828], [6.891, 6.871, 8.806], [7.741, 4.764, 7.05], [0.034, 9.761, 7.951], [5.417, 5.252, 6.369], [9.06, 0.593, 0.714], [0.617, 5.244, 6.553], [1.035, 0.078, 5.108], [1.705, 7.283, 3.639], [9.73, 8.954, 2.845], [8.14, 2.553, 9.341], [3.866, 0.153, 3.801], [1.237, 7.904, 6.398], [2.795, 5.927, 5.893], [3.14, 2.29, 5.117], [9.41, 8.107, 0.116]], "Si": [[8.526, 0.876, 9.353], [8.183, 5.915, 8.276], [6.514, 8.514, 8.447], [4.19, 5.201, 5.219], [8.892, 9.275, 1.324], [2.826, 6.407, 2.701], [8.819, 6.569, 0.744], [2.404, 7.484, 5.217], [9.461, 3.661, 9.742], [10.002, 4.821, 5.108], [2.753, 0.403, 5.196], [10.194, 6.878, 6.471], [10.206, 1.67, 1.511], [0.426, 4.581, 2.258], [10.252, 7.327, 3.284], [9.244, 8.608, 8.748], [9.926, 0.011, 4.024], [1.108, 9.542, 6.65]]}}, "structure_relaxed_by_dft": {"cubic_cell_side_angstrom": 10.276, "positions_angstrom": {"C": [[3.678, 3.323, 5.065], [2.915, 3.067, 9.199], [5.393, 7.132, 3.397], [2.615, 0.143, 7.212], [8.075, 6.444, 4.499], [2.282, 10.218, 1.188], [5.468, 8.545, 3.535], [6.344, 4.362, 7.144], [1.93, 5.398, 6.886], [0.773, 1.77, 8.172], [9.466, 6.685, 4.836], [5.323, 9.129, 9.652], [6.29, 2.557, 2.307], [8.12, 2.877, 5.54], [1.843, 3.841, 8.686], [7.18, 7.325, 1.581], [6.517, 9.223, 2.893], [8.267, 4.339, 5.693], [3.488, 5.706, 8.779], [5.909, 9.536, 0.59], [8.327, 10.235, 5.095], [4.822, 2.795, 0.362], [4.397, 6.709, 0.933], [6.993, 8.842, 1.502], [7.42, 0.841, 4.31], [4.801, 1.408, 0.226], [4.411, 9.248, 4.185], [5.687, 3.354, 1.304], [7.602, 5.162, 4.606], [5.004, 5.595, 0.49], [6.895, 4.508, 3.555], [6.232, 1.167, 2.179], [6.868, 3.112, 3.466], [3.776, 9.656, 7.679], [5.745, 8.503, 6.778], [7.481, 2.28, 4.486], [5.617, 0.582, 1.044], [5.792, 4.733, 1.367], [0.603, 3.173, 8.553], [6.431, 5.24, 2.458], [6.357, 6.657, 2.478], [1.516, 0.885, 1.174], [10.062, 0.799, 8.309], [4.0, 3.626, 9.848], [4.186, 5.018, 9.734], [4.016, 0.894, 9.474], [6.747, 0.34, 3.214], [2.119, 1.221, 8.005], [2.345, 5.105, 8.176], [3.654, 8.841, 5.372], [4.311, 9.893, 8.97], [4.447, 8.886, 6.647], [3.01, 1.705, 8.931]], "H": [[10.151, 2.351, 3.674], [2.948, 9.378, 1.17], [7.287, 2.827, 9.856], [6.052, 4.379, 8.2], [6.234, 8.017, 5.932], [8.483, 0.303, 6.12], [6.268, 6.523, 9.535], [4.142, 0.624, 2.961], [2.696, 4.428, 1.377], [5.412, 6.141, 6.865], [7.957, 9.207, 5.116], [7.591, 7.209, 3.92], [6.229, 3.331, 6.8], [8.56, 2.282, 6.336], [3.726, 6.742, 8.546]], "N": [[9.903, 6.143, 2.029], [8.821, 5.3, 9.767], [4.264, 6.269, 3.805], [2.139, 5.01, 1.992], [9.185, 7.228, 7.751], [7.841, 9.647, 8.727], [3.545, 7.436, 1.408], [10.096, 3.376, 1.077], [9.947, 1.465, 3.156], [0.322, 4.01, 3.807], [6.859, 6.873, 8.781], [7.754, 4.77, 7.034], [0.019, 9.748, 7.941], [5.418, 5.223, 6.415], [9.082, 0.602, 0.692], [0.613, 5.258, 6.542], [1.002, 0.07, 5.105], [1.712, 7.281, 3.623], [9.736, 8.964, 2.828], [8.128, 2.565, 9.341], [3.852, 0.122, 3.799], [1.263, 7.899, 6.396], [2.801, 5.897, 5.901], [3.181, 2.266, 5.127], [9.405, 8.102, 0.117]], "Si": [[8.526, 0.89, 9.346], [8.172, 5.922, 8.27], [6.509, 8.529, 8.447], [4.217, 5.219, 5.24], [8.866, 9.286, 1.314], [2.838, 6.398, 2.682], [8.812, 6.57, 0.758], [2.423, 7.457, 5.202], [9.458, 3.68, 9.73], [10.03, 4.833, 5.082], [2.726, 0.338, 5.195], [10.198, 6.886, 6.469], [10.188, 1.685, 1.507], [0.435, 4.581, 2.244], [10.262, 7.34, 3.271], [9.244, 8.601, 8.758], [9.908, 0.016, 4.009], [1.084, 9.532, 6.649]]}}, "run_times": ["melt and quenches on learned NEPs in LAMMPS, and an anneal on PET-MAD-S 1.6, 6 runs (110 to 112 atoms): 4,002 to 4,963 s each on 4 vCPUs (AMD EPYC).", "r²SCAN+rVV10 relaxation in VASP, 5 runs (110 to 112 atoms): 333 to 860 s each on 16 vCPUs (AMD EPYC, Intel Xeon).", "r²SCAN response to a field in VASP, 2 runs (111 to 112 atoms): 1,338 to 2,068 s each on 16 vCPUs (AMD EPYC).", "r²SCAN response to a field in VASP (again, by damped steps, as the Born charges had missed their sum rule) (111 atoms): 7,340 s on 16 vCPUs (AMD EPYC).", "r²SCAN+rVV10 force constants in VASP (111 atoms): 674 s on 16 vCPUs (AMD EPYC).", "r²SCAN+rVV10 elastic constants in VASP, 5 runs (110 to 112 atoms): 489 to 1,295 s each on 16 vCPUs (AMD EPYC, Intel Xeon).", "HSE06 levels in VASP, 4 runs (110 to 112 atoms): 98 to 548 s each on 16 vCPUs (AMD EPYC).", "r²SCAN optical spectrum in VASP, 4 runs (110 to 112 atoms): 243 to 468 s each on 16 vCPUs (AMD EPYC, Intel Xeon).", "r²SCAN response to a field in VASP (again, by damped steps, as the Born charges had missed their sum rule), with no result: 8,709 s on 16 vCPUs (Intel Xeon).", "r²SCAN response to a field in VASP, with no result, 2 runs: 37 to 4,672 s each on 16 vCPUs (AMD EPYC, Intel Xeon)."]}